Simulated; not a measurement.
{"series": "Exchange of X in SnX4 with H2S, in the gas", "what_changes": "the ligand X", "about": "These values are gathered from the members' own records, and the series may have further members that aren't given here. A pair of members is compared in the methods that have both. The methods disagree on it if two put it in opposite orders, each by more than any stated margin, and it's otherwise too close to tell if one is within that margin. Signs are counted likewise. A percentage is null where the mean size is within the margin. Agreement between methods doesn't show that they're right.", "quantities": [{"quantity": "the reaction's enthalpy at 298 K, in kJ/mol", "methods_and_checks": ["Single points, in Gaussian bases, on PBE0-D3(BJ) structures, with shared vibrational and spin–orbit terms. CCSD(T) is in a triple-zeta basis, with MP2's correction to quadruple zeta. A member may never have been made. The check that follows covers only the members that are marked as within it. On 30 measured exchange enthalpies (nearly all the mean, per ligand, of replacing all of a centre's halides, methyls or hydrides with HF or water), ωB97M-V is off by a mean of 5 kJ/mol (11%), and passes the marks that were set beforehand."], "members": [{"member": "SnMe4 (X = Me)", "ωB97M-V": -88.0, "PBE0-D3(BJ)": -92.3, "r²SCAN-D4": -95.0, "ωB97M(2)": -89.4, "CCSD(T)": -87.3}, {"member": "SnEt4 (X = Et)", "ωB97M-V": -94.3, "PBE0-D3(BJ)": -99.5, "r²SCAN-D4": -102.0, "ωB97M(2)": -95.8, "CCSD(T)": -92.6}, {"member": "SnF4 (X = F)", "ωB97M-V": -26.6, "PBE0-D3(BJ)": -34.5, "r²SCAN-D4": -23.1, "ωB97M(2)": -25.9, "CCSD(T)": -30.4}, {"member": "SnCl4 (X = Cl)", "ωB97M-V": 17.8, "PBE0-D3(BJ)": 14.0, "r²SCAN-D4": 17.4, "ωB97M(2)": 16.8, "CCSD(T)": 15.4}, {"member": "SnBr4 (X = Br)", "ωB97M-V": 34.3, "PBE0-D3(BJ)": 32.9, "r²SCAN-D4": 34.2, "ωB97M(2)": 35.7, "CCSD(T)": 33.4}, {"member": "SnI4 (X = I)", "ωB97M-V": 45.3, "PBE0-D3(BJ)": 46.7, "r²SCAN-D4": 44.9, "ωB97M(2)": 48.5, "CCSD(T)": 46.2}, {"member": "Sn(NMe2)4 (X = NMe2, dimethylamido)", "ωB97M-V": -60.8, "PBE0-D3(BJ)": -69.1, "r²SCAN-D4": -66.7, "ωB97M(2)": -61.1, "CCSD(T)": -58.0}, {"member": "Sn(NEtMe)4 (X = NEtMe, ethylmethylamido)", "ωB97M-V": -63.3, "PBE0-D3(BJ)": -72.8, "r²SCAN-D4": -70.3, "ωB97M(2)": -64.8}, {"member": "Sn(NEt2)4 (X = NEt2, diethylamido)", "ωB97M-V": -61.7, "PBE0-D3(BJ)": -73.9, "r²SCAN-D4": -70.3, "ωB97M(2)": -63.5}, {"member": "Sn(OMe)4 (X = OMe, methoxo)", "ωB97M-V": -39.9, "PBE0-D3(BJ)": -47.9, "r²SCAN-D4": -40.1, "ωB97M(2)": -38.0, "CCSD(T)": -37.3}, {"member": "Sn(OEt)4 (X = OEt, ethoxo)", "ωB97M-V": -33.0, "PBE0-D3(BJ)": -41.6, "r²SCAN-D4": -32.6, "ωB97M(2)": -31.7, "CCSD(T)": -30.5}, {"member": "Sn(OiPr)4 (X = OiPr, isopropoxo)", "ωB97M-V": -26.7, "PBE0-D3(BJ)": -36.9, "r²SCAN-D4": -28.4, "ωB97M(2)": -27.6}, {"member": "Sn(OtBu)4 (X = OtBu, tert-butoxo)", "ωB97M-V": -21.5, "PBE0-D3(BJ)": -32.5, "r²SCAN-D4": -23.7, "ωB97M(2)": -20.9}], "agreement": {"margin": 4.0, "all methods": {"on_each_member's_sign": {"agree": 13, "disagree": 0}, "on_each_pair's_order": {"agree": 72, "disagree": 0, "too_close_to_tell": 6}}, "PBE0-D3(BJ) against ωB97M-V": {"on_each_member's_sign": {"agree": 13, "disagree": 0}, "on_each_pair's_order": {"agree": 73, "disagree": 0, "too_close_to_tell": 5}, "mean_difference": -6.85, "mean_absolute_difference_as_percent_of_the_mean_size": 15.0, "mean_absolute_difference_in_changes_between_members_as_percent_of_their_mean_size": 9.0}, "r²SCAN-D4 against ωB97M-V": {"on_each_member's_sign": {"agree": 13, "disagree": 0}, "on_each_pair's_order": {"agree": 73, "disagree": 0, "too_close_to_tell": 5}, "mean_difference": -2.87, "mean_absolute_difference_as_percent_of_the_mean_size": 7.4, "mean_absolute_difference_in_changes_between_members_as_percent_of_their_mean_size": 8.8}, "ωB97M(2) against ωB97M-V": {"on_each_member's_sign": {"agree": 13, "disagree": 0}, "on_each_pair's_order": {"agree": 74, "disagree": 0, "too_close_to_tell": 4}, "mean_difference": 0.0538, "mean_absolute_difference_as_percent_of_the_mean_size": 2.9, "mean_absolute_difference_in_changes_between_members_as_percent_of_their_mean_size": 3.6}, "CCSD(T) against ωB97M-V": {"on_each_member's_sign": {"agree": 9, "disagree": 0}, "on_each_pair's_order": {"agree": 35, "disagree": 0, "too_close_to_tell": 1}, "mean_difference": 0.456, "mean_absolute_difference_as_percent_of_the_mean_size": 4.2, "mean_absolute_difference_in_changes_between_members_as_percent_of_their_mean_size": 4.5}}}, {"quantity": "the saddle point's enthalpy over the separate reactants at 298 K, in kJ/mol", "methods_and_checks": ["Single points, in Gaussian bases, on PBE0-D3(BJ) structures, with shared vibrational and spin–orbit terms. CCSD(T) is in a triple-zeta basis, with MP2's correction to quadruple zeta. A member may never have been made. The check that follows covers only the members that are marked as within it. A check on 9 measured activation energies (of β-hydride elimination from alkyls of B, Al and Ga, and of the decay of SiH4, Si2H6 and GeH4) missed its marks, as only 5 gave a saddle in PBE0. With ωB97M-V added for such saddles, 9 of the same cases give one, and ωB97M-V is off by a mean of 10 kJ/mol (6.3%), and most on Si2H6, whose saddle lies under its products. Its changes between like molecules are 83% off, and too few are clear for a verdict. Any complex of the two reactants isn't calculated here. Where a Lewis acid meets a base such as NH3 or H2O, the barrier from their complex can be higher by 100 kJ/mol or more."], "members": [{"member": "SnMe4 (X = Me)", "ωB97M-V": 151.3, "PBE0-D3(BJ)": 130.9, "r²SCAN-D4": 123.6, "ωB97M(2)": 157.0, "CCSD(T)": 156.4}, {"member": "SnEt4 (X = Et)", "ωB97M-V": 137.7, "PBE0-D3(BJ)": 117.7, "r²SCAN-D4": 110.3, "ωB97M(2)": 142.6, "CCSD(T)": 141.8}, {"member": "SnF4 (X = F)", "ωB97M-V": 11.4, "PBE0-D3(BJ)": -3.1, "r²SCAN-D4": -11.2, "ωB97M(2)": 15.7, "CCSD(T)": 18.9}, {"member": "SnCl4 (X = Cl)", "ωB97M-V": 77.8, "PBE0-D3(BJ)": 54.5, "r²SCAN-D4": 49.9, "ωB97M(2)": 81.5, "CCSD(T)": 81.6}, {"member": "SnBr4 (X = Br)", "ωB97M-V": 90.0, "PBE0-D3(BJ)": 65.1, "r²SCAN-D4": 61.8, "ωB97M(2)": 93.1, "CCSD(T)": 90.8}, {"member": "SnI4 (X = I)", "ωB97M-V": 103.6, "PBE0-D3(BJ)": 77.1, "r²SCAN-D4": 75.7, "ωB97M(2)": 106.4, "CCSD(T)": 103.2}, {"member": "Sn(NMe2)4 (X = NMe2, dimethylamido)", "note": "The saddle lies below the separate reactants, which first bind to each other.", "ωB97M-V": -2.4, "PBE0-D3(BJ)": -19.6, "r²SCAN-D4": -20.6, "ωB97M(2)": -2.4, "CCSD(T)": -3.4}, {"member": "Sn(NEtMe)4 (X = NEtMe, ethylmethylamido)", "note": "The saddle lies below the separate reactants, which first bind to each other.", "ωB97M-V": -1.4, "PBE0-D3(BJ)": -19.7, "r²SCAN-D4": -20.9, "ωB97M(2)": -4.0}, {"member": "Sn(NEt2)4 (X = NEt2, diethylamido)", "note": "The saddle lies below the separate reactants, which first bind to each other.", "ωB97M-V": -0.7, "PBE0-D3(BJ)": -16.6, "r²SCAN-D4": -17.2, "ωB97M(2)": -0.6}, {"member": "Sn(OMe)4 (X = OMe, methoxo)", "note": "The saddle lies below the separate reactants, which first bind to each other.", "ωB97M-V": -1.6, "PBE0-D3(BJ)": -16.7, "r²SCAN-D4": -23.6, "ωB97M(2)": -0.8, "CCSD(T)": 1.2}, {"member": "Sn(OEt)4 (X = OEt, ethoxo)", "ωB97M-V": 3.9, "PBE0-D3(BJ)": -10.9, "r²SCAN-D4": -15.9, "ωB97M(2)": 4.5, "CCSD(T)": 6.1}, {"member": "Sn(OiPr)4 (X = OiPr, isopropoxo)", "ωB97M-V": 9.2, "PBE0-D3(BJ)": -7.3, "r²SCAN-D4": -12.5, "ωB97M(2)": 5.7}, {"member": "Sn(OtBu)4 (X = OtBu, tert-butoxo)", "ωB97M-V": 30.5, "PBE0-D3(BJ)": 15.5, "r²SCAN-D4": 12.2, "ωB97M(2)": 32.8}], "agreement": {"margin": 4.0, "all methods": {"on_each_member's_sign": {"agree": 6, "disagree": 3, "too_close_to_tell": 4}, "on_each_pair's_order": {"agree": 69, "disagree": 0, "too_close_to_tell": 9}}, "PBE0-D3(BJ) against ωB97M-V": {"on_each_member's_sign": {"agree": 6, "disagree": 1, "too_close_to_tell": 6}, "on_each_pair's_order": {"agree": 70, "disagree": 0, "too_close_to_tell": 8}, "mean_difference": -18.6, "mean_absolute_difference_as_percent_of_the_mean_size": 39.0, "mean_absolute_difference_in_changes_between_members_as_percent_of_their_mean_size": 7.3}, "r²SCAN-D4 against ωB97M-V": {"on_each_member's_sign": {"agree": 6, "disagree": 2, "too_close_to_tell": 5}, "on_each_pair's_order": {"agree": 69, "disagree": 0, "too_close_to_tell": 9}, "mean_difference": -22.9, "mean_absolute_difference_as_percent_of_the_mean_size": 47.9, "mean_absolute_difference_in_changes_between_members_as_percent_of_their_mean_size": 8.0}, "ωB97M(2) against ωB97M-V": {"on_each_member's_sign": {"agree": 8, "disagree": 0, "too_close_to_tell": 5}, "on_each_pair's_order": {"agree": 70, "disagree": 0, "too_close_to_tell": 8}, "mean_difference": 1.71, "mean_absolute_difference_as_percent_of_the_mean_size": 5.5, "mean_absolute_difference_in_changes_between_members_as_percent_of_their_mean_size": 5.1}, "CCSD(T) against ωB97M-V": {"on_each_member's_sign": {"agree": 6, "disagree": 0, "too_close_to_tell": 3}, "on_each_pair's_order": {"agree": 35, "disagree": 0, "too_close_to_tell": 1}, "mean_difference": 2.77, "mean_absolute_difference_as_percent_of_the_mean_size": 4.8, "mean_absolute_difference_in_changes_between_members_as_percent_of_their_mean_size": 4.5}}}]}